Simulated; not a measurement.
{"formula": "Nb3Te4", "space_group": "P6_3/m", "property": "dilute substitutional solute", "of": {"solute": "La"}, "method": {"name": "r²SCAN+rVV10 supercell, relaxed in a fixed cell and corrected for its strain", "program": "dft", "known_error": "In pure non-magnetic metals, plain r²SCAN missed 22 measured heats of solution by 0.13 eV on average and up to 0.5, 32 changes of volume by 0.6 Å³ and up to 3.8, with transition metals' the worst, and 18 bindings with a vacancy by 0.07 eV and up to 0.2, and all three heats at saturation were 0.3 to 0.7 eV too high; no compound was checked."}, "notes": ["One atom of La took the place of one of Nb or Te in a supercell of 56 atoms that repeats every 10.7 Å, and the atoms were relaxed in the fixed cell. Each of three unlike sites was calculated.", "An element's sites are numbered in the order in which the structure lists them.", "The values leave out spin–orbit coupling."], "caution": "The crystal's structure or ground state is in some doubt; see the notes after the results.", "structure": {"cell": {"a": 10.734, "c": 3.649}, "sites": [["Nb", "6h", 0.4889, 0.1018, 0.25], ["Te", "2c", "1/3", "2/3", 0.25], ["Te", "6h", 0.337, 0.2723, 0.25]], "relaxed_in": "r²SCAN+rVV10", "starting_structure": "a measured one from the Crystallography Open Database"}, "values": {"replaces": "Nb", "heat_of_solution_from_its_element_eV": -1.34, "chemical_potential_of_the_replaced_atom_for_that_heat_from_its_element_eV": -0.65, "heat_of_solution_at_saturation_eV": 2.56, "change_of_volume_Å3_per_solute_atom": 25.0}, "ground_state": {"method": "r²SCAN+rVV10", "program": "dft", "energy_above_hull_meV_per_atom": 0, "magnetic_order": "none"}, "notes_on_the_results": {"notes": ["Its heat of solution on Nb is −1.34 eV, counted from double hcp La (space group P6_3/mmc), so dissolving it gives off heat. That is for the growth of the host that favours the solute most, with a chemical potential, counted from the element at 0 K, of −0.65 eV for Nb, in equilibrium with solid NbTe₂ from the Materials Project. The heat would be −0.20 eV on Te2 and 1.49 eV on Te1, in the growth that favours each. So those differences needn't be site preferences. The La prefers the site of Nb to that of Te2 by 1.51 eV where the host is grown poorest in Nb, and the site of Nb to that of Te2 by 0.67 eV where it is poorest in Te. At saturation the heat on Nb is 2.56 eV, with chemical potentials, counted from the elements at 0 K, of −3.43 eV for La and −0.17 eV for Nb, in equilibrium with solid Nb₉Te₈ (structure by analogy) and solid La₂Te₃ (structure by analogy). That heat depends on how stable solid Nb₉Te₈ and solid La₂Te₃ really are, for which only a predicted structure was used. The higher the heat at saturation, the less dissolves.", "With the La on Nb, relaxing moves the nearest atoms: 6 Te by 0.06 to 0.31 Å outwards; 2 Nb by 0.27 Å outwards. The La ends 0.23 Å off the site, and as nearest neighbours has 6 Te at 2.99 to 3.08 Å and 2 Nb at 3.38 Å. By the cell's stress and the host's bulk modulus, each atom of La would swell the crystal by 25.0 Å³, or 96% of a mean atom's volume. For the fixed cell's strain, 0.09 eV has been taken off its energy there. For a large misfit, larger cells changed the heats by up to 0.2 eV in our three tests, and may change them by more. The La itself has next to no moment. The cell has a net moment of 1.50 μB. The host's largest moments, up to 0.51 μB, are on 2 Nb at 2.9 Å from the solute's site. The heat is that of this magnetic state, though a real metal may screen such moments, and the functional may overstate them.", "On Te2 the La would change the volume by −5.8 Å³, ends 1.16 Å off the site, has a moment of 0.20 μB, and has 6 Te at 3.35 to 3.68 Å and 4 Nb at 3.41 to 3.82 Å. On Te1 it would change the volume by +10.0 Å³, has next to no moment, and has 6 Nb at 2.97 to 3.42 Å and 4 Te at 3.30 to 3.52 Å.", "No site between the atoms was calculated. Each cell was relaxed again after the La had been pushed 0.3 Å off its place, so that no symmetry could hold it. That lowered the cell's energy by 0.14 eV for the lone La on Te1, and the results above are for that form. A lower form may still have been missed. Zero-point motion and the entropy of vibrations are left out.", "The remaining notes are on the crystal's structure and ground state.", "Learned potentials relaxed some other structures of this formula and put them higher, and DFT didn't calculate them, so one may still be lower."]}, "run_times": {"this_property": ["Choice of a supercell: 2 s on 16 vCPUs (AMD EPYC).", "r²SCAN+rVV10 single point (14 atoms, 576 k-points): 27 s on 16 vCPUs (AMD EPYC).", "r²SCAN+rVV10 single point, 10 runs: from 14 s (14 atoms, 576 k-points) to 9.3 min (56 atoms, 144 k-points, spin-polarised) on 16 vCPUs (AMD EPYC), summing to 34 min.", "r²SCAN+rVV10 relaxation in a fixed cell, 12 runs (56 atoms, 18 k-points): from 47 s (5 steps) to 5.1 min (spin-polarised, 8 steps) on 16 vCPUs (AMD EPYC), summing to 29 min.", "Together these used 17 vCPU-hours.", "Its runs, timed or not, include those on the perfect crystal, but not any shared ones behind its elements' energies and its competing phases."]}}